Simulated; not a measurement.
{"defect": "a vacancy of O", "place": "1.6 Å into the amorphous HfO₂ from interface 2, monolayer MoS₂ over amorphous HfO₂", "stack": "amorphous HfO₂ on monolayer MoS₂", "series": ["the O vacancy in a stack of amorphous HfO₂ on monolayer MoS₂, by its depth at interface 2, monolayer MoS₂ over amorphous HfO₂"], "model": "The clean cell has 198 atoms and is 12.7 × 11.0 Å in the plane. It repeats 6 Å of monolayer MoS₂ and 13 Å of amorphous HfO₂, with no vacuum. The periodic stack alternates unstrained monolayer MoS₂ with amorphous HfO₂, whose outermost O atoms are 11 Å apart, across van der Waals gaps. One S atom has a weak bond of 2.9 Å to an exposed Hf. The oxide's faces have 2.9 hydroxyl groups per nm². The oxide was melted and quenched alone, between flat walls, on the learned potential NEP89, and then annealed on the learned potential PET-MAD, while a restraint kept the film from polarising along the normal. This one was chosen from 8 that r²SCAN+rVV10 relaxed, by their energies, gaps, built-in fields and odd coordinations. r²SCAN+rVV10 aged it by keeping whichever of 252 local disturbances lowered it without ordering the glass further, and relaxed its atoms and its period. It is one model of many possible local structures.", "method": "Plane-wave PAW DFT in our DFT code, with waves that fade out about a cutoff of 510 eV and end at 561, the one k-point (¼, ¼, ¼) and 0.01 eV of Gaussian smearing. The meta-GGA r²SCAN and the screened hybrid HSE06 each relaxed all the atoms, at a fixed lattice. In this stack r²SCAN has rVV10 and HSE06 has D3(BJ), and the others have no dispersion. In the model that corrects for periodic images, the sheet has its bulk crystal's permittivities over one layer's spacing, and a further 0.6 Å of vacuum, with smoothed edges, parts it from the insulator on each side. That width was fitted to the far atoms' potentials in 58 charged states of such stacks with glasses, and in five with h-BN. The learned potential PET-MAD, which knows no charge, relaxed 34 starts near this site and proposed 4 forms. Rough neutral single points, and then the relaxed states' orbitals, suggested which charges could be stable with the Fermi level between about -0.9 and 3.7 eV on HSE06's scale below. No charge past ±4 was tried, nor past ±2 in a cell that differs from the clean one only by an O atom or an added H. r²SCAN relaxed the likeliest forms, and some that were built by rule, with the charge +2, +1 or 0. In each charge that it held, it also relaxed any new form among the lowest two that another learned potential found from those forms and 32 or more distortions. That search had two rounds, whose starts and forms are counted together, repeats included. The second had more and other distortions, and handed up to twice as many forms to r²SCAN. HSE06 relaxed the lowest of them and further starts, with the charge +2 or 0. Each charge's lowest state was then solved again, in every functional, with a free spin and a search for lower electronic states. A charge counts only if it stays at the defect. Its periodic images are removed by this study's own solution of Komsa and Pasquarello's model, with a Gaussian charge and a fitted dipole between layers of calculated permittivity, lined up at the far atoms. As a check, HSE06 relaxed each state again in a cell of twice the area, without that search. A layer's band edges are calculated apart, in the same functional on a k-mesh, and lined up by the potential at its inner atoms. They are the bulk material's, and lack a thin layer's confinement, though a monolayer's are those of the lone sheet. A crystal's have r²SCAN's shift from spin–orbit coupling, which nothing else has, and a glass's lie in the tails of its bands. No energy has vibrations or temperature.", "known_errors": "Against 10 measured levels of dangling bonds at Si and SiC under SiO₂, HSE06 was 0.58 eV off on average (28% of the gap). That failed our check, as it did no better between like cases than predicting no change. On Si its +1/0 levels were on average 0.31 eV too low (28%), and its 0/−1 levels 0.13 eV too high (12%). On SiC those of a C adatom over a second-layer C, which may not be the measured centre, were 2.01 eV too high (62%). Against 46 measured levels of main-group defects in bulk crystals, placed in the middle of such stacks' channels, HSE06 gave a value for 43, and was 0.13 eV off on average (7% of the gap). That missed our marks, but beat predicting no change between like cases. Against 24 measured levels of transition metals placed likewise, HSE06 was 0.18 eV off on average (13% of the gap). That passed our check. Against 9 measured levels in insulators, which are less surely assigned, HSE06 gave a value for 7, and was 0.54 eV off on average (8% of the insulator's calculated gap), mostly too low. That missed our marks, but beat predicting no change between like cases. Against 36 measured valence offsets at insulators, HSE06 was 0.73 eV off on average (36% of their size), mostly too low. That missed our marks, but beat predicting no change between like cases. HSE06's isotropic hyperfine couplings were a median of 22% from 9 measured ones. That missed our marks, but beat predicting no change between like cases. A 4×4 k-mesh moved r²SCAN's formation energies of seven defects by up to 0.03 eV (about 1%) in a stack on Si that is 12 Å wide, and a Si vacancy's by 0.18 eV (about 5%) in one of 11 Å. The search for forms had one round unless the method says two, and it can miss a lower one, above all in a glass. After one round, a harder search put some charge over 0.1 eV lower in r²SCAN in 18 of 70 random defects, by 0.55 eV on average (19% of those formation energies) and up to 1.3. After two, a third round did so in 8 of 50 others, by 0.47 eV on average (23% of those formation energies) and up to 1.0. A state with fewer than two unpaired electrons had our DFT code's light search for lower electronic states, and its standard one lowered none of 180 such states. In 139 defects, VASP's r²SCAN levels on the same structures differed by 0.02 eV on average (0.8% of the first layer's HSE06 gap).", "notes": ["In HSE06's charge +2 every held start rebonded, so that the defect left the site at which it was made, or spread into the glass.", "A cell of twice the area moves HSE06's energy of charge +2 by -0.22 eV, so the values aren't converged to better than that.", "No vacancy was annealed. An ionic glass can close up around an ionised one, so charge +2 may reach lower forms, which would raise its levels. In two bulk cells of amorphous IGZO, anneals gained 0.5 to 0.9 eV, though much of that may have been the glass's own ageing.", "None of the other charges that were tried gave HSE06 a deep level in that range. This cell can't show a shallow level.", "The defect may have further levels in its own layer's wider gap, since a charge whose orbital lies in the bands of monolayer MoS₂ can't be kept on it here."], "conventions": "Edges, levels and orbitals count from each functional's own valence edge of monolayer MoS₂, where that layer comes nearest to the defect. A formation energy has the Fermi level there, and exchanges atoms with O₂ molecules. Atoms keep their numbers in the clean stack. The near atoms' places count from the defect's centre, with z across the layers. Each is at its periodic image nearest that, so a bond may cross the cell's edge. An IAO charge is an atom's charge in our DFT code's intrinsic atomic orbitals.", "the_site_in_the_clean_stack_in_HSE06": {"atoms": [{"atom": "O149", "bonds_angstrom": ["Hf 2.026", "Hf 2.107", "Hf 2.238"], "bond_angles_degrees": [90.2, 101.1, 106.6], "iao_charge": -0.79}], "distances_between_its_neighbours_angstrom": [3.08, 3.29, 3.31]}, "band_edges_eV": {"HSE06": {"monolayer MoS₂": {"valence": 0.0, "conduction": 2.12}, "amorphous HfO₂": {"valence": -0.9, "conduction": 4.65}}, "HISS": {"monolayer MoS₂": {"valence": 0.0, "conduction": 2.14}, "amorphous HfO₂": {"valence": -1.32, "conduction": 5.03}}, "TASK": {"monolayer MoS₂": {"valence": 0.0, "conduction": 1.76}, "amorphous HfO₂": {"valence": -0.41, "conduction": 4.91}}, "r²SCAN": {"monolayer MoS₂": {"valence": 0.0, "conduction": 1.73}, "amorphous HfO₂": {"valence": -0.49, "conduction": 3.92}}}, "lowest held charges as the Fermi level rises through the gap of monolayer MoS₂": {"HSE06": ["+2"], "HISS": ["+2"], "TASK": ["+2"], "r²SCAN": ["+2"]}, "charge_states": [{"charge": "+2", "formation_energy_eV": {"HSE06": -1.31, "HISS": -1.61, "r²SCAN": -0.28}, "in_HSE06": {"net_spin_moment_mu_B": 0, "atoms": [{"atom": "Hf90", "bonds_angstrom": {"O165": 2.011, "O140": 2.018, "O123": 2.047, "O133": 2.107, "O158": 2.164, "O147": 2.265}, "iao_charge": 1.56, "iao_charge_in_the_clean_stack": 1.52}, {"atom": "Hf66", "bonds_angstrom": {"O119": 2.071, "O135": 2.083, "O146": 2.121, "O133": 2.137, "O154": 2.153, "O184": 2.236, "O165": 2.338}, "iao_charge": 1.55, "iao_charge_in_the_clean_stack": 1.5}, {"atom": "Hf68", "bonds_angstrom": {"O125": 1.999, "O165": 2.058, "O177": 2.085, "O103": 2.114, "O184": 2.161, "O146": 2.202}, "iao_charge": 1.55, "iao_charge_in_the_clean_stack": 1.52}, {"atom": "Hf49", "bonds_angstrom": {"O131": 2.01, "O152": 2.064, "O96": 2.076, "O109": 2.161, "O134": 2.176, "O115": 2.177}, "iao_charge": 1.6, "iao_charge_in_the_clean_stack": 1.61}, {"atom": "O189", "bonds_angstrom": {"H196": 0.957, "Hf82": 2.136, "Hf81": 2.151}, "bond_angles_degrees": [101.8, 123.5, 129.9], "iao_charge": -0.77, "iao_charge_in_the_clean_stack": -0.79}, {"atom": "Hf61", "bonds_angstrom": {"O177": 2.056, "O123": 2.06, "O163": 2.067, "O147": 2.068, "O182": 2.069, "O175": 2.168}, "iao_charge": 1.48, "iao_charge_in_the_clean_stack": 1.5}, {"atom": "O165", "bonds_angstrom": {"Hf90": 2.011, "Hf68": 2.058, "Hf66": 2.338}, "bond_angles_degrees": [89.6, 103.2, 122.0], "iao_charge": -0.78, "iao_charge_in_the_clean_stack": -0.78}, {"atom": "Hf76", "bonds_angstrom": {"O136": 1.934, "O117": 1.958, "O140": 2.004, "O135": 2.101, "O181": 2.113}, "iao_charge": 1.53, "iao_charge_in_the_clean_stack": 1.6}], "distances_across_the_defect_angstrom": {"Hf66–Hf68": 3.11, "Hf90–Hf66": 3.42, "Hf90–Hf68": 3.56}, "new_bonds_angstrom": {"Hf66–O165": 2.34, "Hf90–O147": 2.27}, "broken_bonds_angstrom": {"Hf49–O189": 3.21, "Hf61–O165": 3.84, "Hf76–O147": 3.39, "Hf82–O136": 3.22}, "largest_move_of_a_host_atom_angstrom": {"within 5 Å": 1.97, "beyond": 0.94}, "included_correction_for_periodic_images_eV": 0.16, "near_atoms_angstrom": {"O165": [-0.35, 0.32, -0.19], "Hf66": [0.7, -1.44, -1.33], "Hf90": [0.69, 1.93, -0.79], "Hf68": [-2.14, -0.21, -1.04], "O146": [-1.16, -2.12, -0.56], "O133": [1.66, 0.4, -1.86], "O184": [-0.8, -0.51, -2.71], "O154": [2.74, -1.63, -0.69], "O158": [2.72, 1.83, -0.05], "S3": [0.68, -0.83, 3.14], "O147": [-1.35, 2.9, -1.06], "O123": [0.39, 2.31, -2.78], "O125": [-3.53, -1.0, 0.16], "S5": [-0.9, 1.91, 3.14], "Hf57": [3.67, 0.25, -0.92], "O119": [1.23, -1.65, -3.32], "O135": [1.16, -3.47, -1.41], "O177": [-2.97, 1.06, -2.47], "O140": [1.32, 3.78, -0.27], "O103": [-3.05, -1.72, -2.22], "Hf61": [-1.64, 2.51, -3.07], "Hf82": [-3.0, -3.05, -0.67], "O175": [-0.91, 1.31, -4.72], "Hf81": [-2.71, 4.63, -0.75], "Hf76": [0.64, -5.38, -0.71], "O136": [-1.11, 5.45, 0.08], "O163": [-3.0, 4.04, -2.8], "O181": [2.68, -5.19, -0.18], "O117": [0.42, 5.25, -2.62], "O131": [-5.1, -2.85, -0.81], "O182": [-1.03, 3.9, -4.48], "O189": [-3.65, -4.79, 0.38], "O115": [5.13, -2.88, -2.34], "O109": [5.14, -3.82, 0.11], "H196": [-3.93, -4.89, 1.29], "O96": [-5.29, 4.76, -1.5], "O152": [4.72, -5.46, -1.66], "Hf49": [-6.22, -4.38, -1.5], "O134": [-6.02, -4.89, -3.6]}}, "change of HSE06's formation energy in a cell of twice the area, eV": -0.22}], "to_add_to_HSE06's_formation_energies_eV": {"with O from amorphous HfO₂ that is in equilibrium with the element Hf": -5.25}, "charges_tried_and_not_held": {"HSE06": {"0": "an electron lay in the stack's own empty states, wholly or in part"}, "r²SCAN": {"+1": "an electron lay in the stack's own empty states, wholly or in part", "0": "an electron lay in the stack's own empty states, wholly or in part"}}, "agreement_of_the_functionals": {"formation_energies_of_one_sign": "1 of 1"}, "run_times": ["r²SCAN relaxation in our DFT code, 7 runs (197 to 198 atoms): 98 to 1,236 s each on 16 vCPUs (AMD EPYC, Intel Xeon, Intel Xeon 6975P-C, Intel Xeon Platinum 8488C).", "search of the defect's forms with the learned potential PET-MAD, 2 runs (197 atoms): 182 to 234 s each on 16 vCPUs (Intel Xeon).", "r²SCAN single point with a search for lower states in our DFT code, 2 runs (197 to 198 atoms): 454 to 562 s each on 16 vCPUs (AMD EPYC).", "r²SCAN rough single points on the proposed forms in our DFT code (197 atoms): 78 s on 16 vCPUs (AMD EPYC).", "relaxations with a learned potential, and not DFT, 2 runs (197 atoms): 6 to 13 s each on one shared H100.", "HSE06 relaxation in our DFT code, 3 runs (197 to 198 atoms): 648 to 2,737 s each on 16 vCPUs (AMD EPYC, Intel Xeon Platinum 8488C).", "HSE06 single point with a search for lower states in our DFT code (198 atoms): 58 s on one H200.", "HSE06 single point with a search for lower states in our DFT code (197 atoms): 2,160 s on 32 vCPUs (AMD EPYC 9755).", "HISS single point with a search for lower states in our DFT code (197 atoms): 2,557 s on 32 vCPUs (AMD EPYC 9755).", "HISS single point with a search for lower states in our DFT code (198 atoms): 92 s on one H100.", "TASK single point with a search for lower states in our DFT code, 2 runs (197 to 198 atoms): 451 to 720 s each on 16 vCPUs (AMD EPYC, Intel Xeon).", "HSE06 relaxation in our DFT code (396 atoms): 50 s on one H200.", "HSE06 relaxation in our DFT code (395 atoms): 64 s on one H100."]}